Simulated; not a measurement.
{"formula": "TlDySe2", "space_group": "R-3m", "property": "point defect", "of": {"defect": "N on Se's site"}, "method": {"name": "HSE06 supercell at one k-point, with the atoms held where r²SCAN+rVV10 left them after a search in PBEsol, and corrected for its size", "program": "VASP 6.6.1, with our DFT code for the band gap and the permittivities, and pydefect 0.10.1 for the correction"}, "notes": ["Charges from +1 to −1 were calculated, in a supercell of 48 atoms whose images lie 11.5 Å apart. There, at one mean-value k-point, away from Γ, VASP relaxed ten defect structures with PBEsol, and then, with r²SCAN+rVV10, the best at each charge that the defect held. A relaxation stops, often at its first step in the second functional, once it is predicted to gain under 4 meV more in the first or 8 meV in the second, and that gain is counted. One that runs out of steps may have up to 50 meV left. The size correction (after Kumagai and Oba) uses a static permittivity of 19 to 25 by axis.", "Only the nearest neighbours are listed, so longer bonds may be left out.", "A shallow level's depth isn't the hybrid's own, since the model takes its mass and permittivity from the study in r²SCAN.", "The remaining notes are on the crystal's structure and ground state.", "Dy is calculated as trivalent, with its 4f electrons held in the core, so their moment and levels are left out. Its PAW file is pslibrary's, regenerated with an added f projector that was set by agreement with VASP.", "The gap in r²SCAN+rVV10 is typically 20 to 30% too narrow, by our tests.", "The ground state's values with spin–orbit coupling are our DFT code's without it, plus the changes that VASP finds in r²SCAN, since our DFT code can't add it with our PAW files that hold 4f electrons in the core."], "caution": "Some of these results are doubtful; see the notes after them.", "values": {"host_band_gap_eV": 1.7, "stable_charges": [0, -1], "transition_levels": [{"charges": "0/-1", "above_valence_band_eV": 0.0, "below_conduction_band_eV": 1.7, "kind": "shallow acceptor"}]}, "structure": {"cell": {"a": 4.127, "c": 23.085}, "sites": [["Tl", "3a", 0, 0, 0], ["Dy", "3b", 0, 0, 0.5], ["Se", "6c", 0, 0, 0.2353]], "relaxed_in": "r²SCAN+rVV10", "starting_structure": "a calculated one from the Materials Project"}, "ground_state": {"method": "r²SCAN+rVV10", "program": "our DFT code", "energy_above_hull_meV_per_atom": 0, "magnetic_order_without_4f_moments": "none"}, "notes_on_the_results": {"notes": ["VASP then ran HSE06 on two of the defect's structures and on the perfect cell, with the atoms held. Those are the states that were stable in r²SCAN or might become so, and the hybrid hasn't tested any other charge. The valence-band top is the perfect cell's highest level, moved by r²SCAN's step from its k-point to the true top, and the gap of 1.7 eV is HSE06's by our DFT code. These values leave out spin–orbit coupling, which narrows the ground state's gap by 0.09 eV. The 4f electrons of Dy are held in the core, so any band edge, level or trapping that they would bring is left out.", "As the Fermi level rises through the gap, the defect's charge goes from 0 to −1. (0/−1) is shallow: no deeper state of its hole was found, and a hydrogen-like model with a calculated band mass of 0.27 free-electron masses binds it by under 0.01 eV. No positive state was found to be stable in the gap.", "Counting from the valence-band top, the study from r²SCAN+rVV10's energies, in the same gap, has (0/−1) shallow, under 0.01 eV from the valence-band top by a hydrogen-like model.", "At a charge of −1, it has 3 Dy at 2.18 Å, where Se had 3 Dy at 2.86 Å and 3 Tl at 3.29 Å (of which 3 Tl are now 3.79 to 3.84 Å away), and lies 0.8 Å off the site.", "In HSE06 some of the charge is in a band at a charge of 0, so that state is left out.", "These further numbers aren't settled. A state at a charge of 0 isn't counted, since some of the charge is in a band. If it is counted, then by HSE06's own states, at 0 and −1, (0/−1) lies 0.46 eV inside the valence band. The energy of so spread a hole depends on the cell. At its one k-point, the perfect crystal's highest filled level lies 0.64 eV below the valence-band top, and the hole gains up to 0.10 eV by exchange with itself."], "on_the_method": {"known_error": "Only two deep acceptors' levels were checked, which were 0.06 and 0.13 eV deeper than measured."}}, "run_times": {"this_property": ["Our DFT code, r²SCAN single point, 2 runs (4 atoms): 5 s (100 k-points) and 6 s (392 k-points) on 4 vCPUs (AMD EPYC).", "Our DFT code, r²SCAN single point with band energies, 4 runs (4 atoms): from 5 s (100 k-points, bands at 26 k-points) to 7 s (196 k-points, bands at 4 k-points) on 4 vCPUs, summing to 23 s.", "Our DFT code, HSE06 single point with band energies (4 atoms, 196 k-points, bands at 3 k-points): 51 s on 16 vCPUs (Intel Xeon).", "Our DFT code, r²SCAN DFPT Γ-point phonons, permittivity and Born charges with their ground state (4 atoms, 196 k-points, 256-point k-mesh for the field's response in a reduced basis, 2,376-point k-mesh for the sum of the electric susceptibility): 2.6 min on 16 vCPUs (Intel Xeon).", "pydefect, finite-size charge corrections, 10 runs: 2 to 4 s each on 4 vCPUs, summing to 25 s.", "Its runs, timed or not, include those on the perfect crystal, and the semilocal search for the defect's structures."]}}